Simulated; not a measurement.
{"series": "Defects on Al's site in AlAs, at a charge of −2, as scatterers of heat", "what_changes": "the guest", "about": "These values are gathered from the members' own records, and the series may have further members that aren't given here. A pair of members is compared in the methods that have both. The methods disagree on it if two put it in opposite orders, each by more than any stated margin, and it's otherwise too close to tell if one is within that margin. Signs are counted likewise. A percentage is null where the mean size is within the margin. Agreement between methods doesn't show that they're right.", "quantities": [{"quantity": "the thermal resistivity that 1e20 defects per cm³ add at 300 K, in m K/kW", "methods_and_checks": ["Each value is from VASP's force constants in that method, our T-matrix for one defect, and phono3py's Boltzmann equation, with our own sum over the three lowest branches. HSE06 and PBEsol take part of their force constants from r²SCAN, so the three aren't independent. Scattering by free carriers is left out, and for dopants that give them the measured added resistivity is typically four times r²SCAN's. For other impurities r²SCAN's is typically off by a factor of 1.6, either way. Both missed our pass mark of 1.5. Defects nearly always lower the conductivity, so the tally of signs says little here."], "members": [{"member": "Li", "r²SCAN": 15.3, "HSE06": 15.7, "PBEsol": 17.7}, {"member": "Cu", "r²SCAN": 14.0, "HSE06": 14.5, "PBEsol": 13.0}], "agreement": {"all methods": {"on_each_member's_sign": {"agree": 2, "disagree": 0}, "on_each_pair's_order": {"agree": 1, "disagree": 0}}, "HSE06 against r²SCAN": {"on_each_member's_sign": {"agree": 2, "disagree": 0}, "on_each_pair's_order": {"agree": 1, "disagree": 0}, "mean_difference": 0.45, "mean_absolute_difference_as_percent_of_the_mean_size": 3.1, "mean_absolute_difference_in_changes_between_members_as_percent_of_their_mean_size": 7.7}, "PBEsol against r²SCAN": {"on_each_member's_sign": {"agree": 2, "disagree": 0}, "on_each_pair's_order": {"agree": 1, "disagree": 0}, "mean_difference": 0.7, "mean_absolute_difference_as_percent_of_the_mean_size": 11.6, "mean_absolute_difference_in_changes_between_members_as_percent_of_their_mean_size": 261.5}}}, {"quantity": "the fall in the conductivity, as a mean over directions, at 300 K with 1e20 defects per cm³, in per cent", "methods_and_checks": ["Each value is from VASP's force constants in that method, our T-matrix for one defect, and phono3py's Boltzmann equation, with our own sum over the three lowest branches. HSE06 and PBEsol take part of their force constants from r²SCAN, so the three aren't independent. Scattering by free carriers is left out, and for dopants that give them the measured added resistivity is typically four times r²SCAN's. For other impurities r²SCAN's is typically off by a factor of 1.6, either way. Both missed our pass mark of 1.5. Defects nearly always lower the conductivity, so the tally of signs says little here."], "members": [{"member": "Li", "r²SCAN": 60.5, "HSE06": 61.0, "PBEsol": 55.6}, {"member": "Cu", "r²SCAN": 58.3, "HSE06": 59.0, "PBEsol": 47.8}], "agreement": {"margin": 1.0, "all methods": {"on_each_member's_sign": {"agree": 2, "disagree": 0}, "on_each_pair's_order": {"agree": 1, "disagree": 0}}, "HSE06 against r²SCAN": {"on_each_member's_sign": {"agree": 2, "disagree": 0}, "on_each_pair's_order": {"agree": 1, "disagree": 0}, "mean_difference": 0.6, "mean_absolute_difference_as_percent_of_the_mean_size": 1.0, "mean_absolute_difference_in_changes_between_members_as_percent_of_their_mean_size": 9.1}, "PBEsol against r²SCAN": {"on_each_member's_sign": {"agree": 2, "disagree": 0}, "on_each_pair's_order": {"agree": 1, "disagree": 0}, "mean_difference": -7.7, "mean_absolute_difference_as_percent_of_the_mean_size": 13.0, "mean_absolute_difference_in_changes_between_members_as_percent_of_their_mean_size": 254.5}}}, {"quantity": "the guest's mean stiffness against being moved alone, as a change in per cent from that of the atom that it replaces", "methods_and_checks": ["Each value is from VASP's force constants in that method, our T-matrix for one defect, and phono3py's Boltzmann equation, with our own sum over the three lowest branches. HSE06 and PBEsol take part of their force constants from r²SCAN, so the three aren't independent. Scattering by free carriers is left out, and for dopants that give them the measured added resistivity is typically four times r²SCAN's. For other impurities r²SCAN's is typically off by a factor of 1.6, either way. Both missed our pass mark of 1.5."], "members": [{"member": "Li", "r²SCAN": -58.0, "HSE06": -59.0, "PBEsol": -56.0}, {"member": "Cu", "r²SCAN": -46.0, "HSE06": -48.0, "PBEsol": -37.0}], "agreement": {"margin": 2.0, "all methods": {"on_each_member's_sign": {"agree": 2, "disagree": 0}, "on_each_pair's_order": {"agree": 1, "disagree": 0}}, "HSE06 against r²SCAN": {"on_each_member's_sign": {"agree": 2, "disagree": 0}, "on_each_pair's_order": {"agree": 1, "disagree": 0}, "mean_difference": -1.5, "mean_absolute_difference_as_percent_of_the_mean_size": 2.9, "mean_absolute_difference_in_changes_between_members_as_percent_of_their_mean_size": 8.3}, "PBEsol against r²SCAN": {"on_each_member's_sign": {"agree": 2, "disagree": 0}, "on_each_pair's_order": {"agree": 1, "disagree": 0}, "mean_difference": 5.5, "mean_absolute_difference_as_percent_of_the_mean_size": 10.6, "mean_absolute_difference_in_changes_between_members_as_percent_of_their_mean_size": 58.3}}}]}